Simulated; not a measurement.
{"series": "recombinative desorption, as the cover of the other sites changes (reaction: H* + H* → H₂(g); crystal: Si; face: (001)-2×1; a guest atom: with one As atom in the nearest like top site that isn't bonded to the site; at the two atoms of one dimer (Si–H and Si–H))", "what_changes": "the cover of the other sites", "about": "These values are gathered from the members' own records, and the series may have further members that aren't given here. A pair of members is compared in the methods that have both. The methods disagree on it if two put it in opposite orders, each by more than any stated margin, and it's otherwise too close to tell if one is within that margin. Signs are counted likewise. A percentage is null where the mean size is within the margin. Agreement between methods doesn't show that they're right.", "quantities": [{"quantity": "the barrier from the lowest earlier minimum on the surface to the saddle, in eV", "methods_and_checks": ["Plane-wave PAW DFT on slabs in the DFT code, with no zero-point terms. A learned potential proposed the structures, r²SCAN+rVV10 converged them, and any other method is a single point on those. This sort of step missed our check against measurements. Against 6 measured barriers to the desorption of H₂ from Si, Ge and diamond, and of HCl and HBr from Ge, with zero-point terms added and the lowest of our mechanisms for each, r²SCAN+rVV10 was off by 0.33 eV on average (15% of their mean size), and too high in 4. On the same structures the error was 0.34 eV (15%) in HSE06-D3(BJ), 0.43 eV (19%) in rev-vdW-DF2, 0.49 eV (21%) in RPBE. Of 8 differences over 0.3 eV between those cases, r²SCAN+rVV10 had the right sign in 8, and was off by 0.63 eV (39%) on average. Most of the references rest on desorption peaks with an assumed prefactor, and are uncertain by about 15%. The largest misses, on diamond, are each for one mechanism. RPBE has no dispersion term, so can put a state that dispersion binds, as it does a large adsorbed molecule, far too high. The methods' agreement is therefore also counted without it."], "members": [{"member": "H", "r²SCAN+rVV10": 2.68, "HSE06-D3(BJ)": 2.64, "rev-vdW-DF2": 2.51, "RPBE": 2.53}, {"member": "none", "r²SCAN+rVV10": 2.58, "HSE06-D3(BJ)": 2.54, "rev-vdW-DF2": 2.41, "RPBE": 2.43}], "agreement": {"margin": 0.03, "all methods but RPBE": {"on_each_member's_sign": {"agree": 2, "disagree": 0}, "on_each_pair's_order": {"agree": 1, "disagree": 0}}, "all methods": {"on_each_member's_sign": {"agree": 2, "disagree": 0}, "on_each_pair's_order": {"agree": 1, "disagree": 0}}, "HSE06-D3(BJ) against r²SCAN+rVV10": {"on_each_member's_sign": {"agree": 2, "disagree": 0}, "on_each_pair's_order": {"agree": 1, "disagree": 0}, "mean_difference": -0.04, "mean_absolute_difference_as_percent_of_the_mean_size": 1.5, "mean_absolute_difference_in_changes_between_members_as_percent_of_their_mean_size": 0.0}, "rev-vdW-DF2 against r²SCAN+rVV10": {"on_each_member's_sign": {"agree": 2, "disagree": 0}, "on_each_pair's_order": {"agree": 1, "disagree": 0}, "mean_difference": -0.17, "mean_absolute_difference_as_percent_of_the_mean_size": 6.5, "mean_absolute_difference_in_changes_between_members_as_percent_of_their_mean_size": 0.0}, "RPBE against r²SCAN+rVV10": {"on_each_member's_sign": {"agree": 2, "disagree": 0}, "on_each_pair's_order": {"agree": 1, "disagree": 0}, "mean_difference": -0.15, "mean_absolute_difference_as_percent_of_the_mean_size": 5.7, "mean_absolute_difference_in_changes_between_members_as_percent_of_their_mean_size": 0.0}}}, {"quantity": "the largest rise on the whole way from the reactants to the products, any desorption included, in eV", "methods_and_checks": ["Plane-wave PAW DFT on slabs in the DFT code, with no zero-point terms. A learned potential proposed the structures, r²SCAN+rVV10 converged them, and any other method is a single point on those. This sort of step missed our check against measurements. Against 6 measured barriers to the desorption of H₂ from Si, Ge and diamond, and of HCl and HBr from Ge, with zero-point terms added and the lowest of our mechanisms for each, r²SCAN+rVV10 was off by 0.33 eV on average (15% of their mean size), and too high in 4. On the same structures the error was 0.34 eV (15%) in HSE06-D3(BJ), 0.43 eV (19%) in rev-vdW-DF2, 0.49 eV (21%) in RPBE. Of 8 differences over 0.3 eV between those cases, r²SCAN+rVV10 had the right sign in 8, and was off by 0.63 eV (39%) on average. Most of the references rest on desorption peaks with an assumed prefactor, and are uncertain by about 15%. The largest misses, on diamond, are each for one mechanism. RPBE has no dispersion term, so can put a state that dispersion binds, as it does a large adsorbed molecule, far too high. The methods' agreement is therefore also counted without it."], "members": [{"member": "H", "r²SCAN+rVV10": 2.68, "HSE06-D3(BJ)": 2.64, "rev-vdW-DF2": 2.51, "RPBE": 2.53}, {"member": "none", "r²SCAN+rVV10": 2.58, "HSE06-D3(BJ)": 2.54, "rev-vdW-DF2": 2.41, "RPBE": 2.43}], "agreement": {"margin": 0.03, "all methods but RPBE": {"on_each_member's_sign": {"agree": 2, "disagree": 0}, "on_each_pair's_order": {"agree": 1, "disagree": 0}}, "all methods": {"on_each_member's_sign": {"agree": 2, "disagree": 0}, "on_each_pair's_order": {"agree": 1, "disagree": 0}}, "HSE06-D3(BJ) against r²SCAN+rVV10": {"on_each_member's_sign": {"agree": 2, "disagree": 0}, "on_each_pair's_order": {"agree": 1, "disagree": 0}, "mean_difference": -0.04, "mean_absolute_difference_as_percent_of_the_mean_size": 1.5, "mean_absolute_difference_in_changes_between_members_as_percent_of_their_mean_size": 0.0}, "rev-vdW-DF2 against r²SCAN+rVV10": {"on_each_member's_sign": {"agree": 2, "disagree": 0}, "on_each_pair's_order": {"agree": 1, "disagree": 0}, "mean_difference": -0.17, "mean_absolute_difference_as_percent_of_the_mean_size": 6.5, "mean_absolute_difference_in_changes_between_members_as_percent_of_their_mean_size": 0.0}, "RPBE against r²SCAN+rVV10": {"on_each_member's_sign": {"agree": 2, "disagree": 0}, "on_each_pair's_order": {"agree": 1, "disagree": 0}, "mean_difference": -0.15, "mean_absolute_difference_as_percent_of_the_mean_size": 5.7, "mean_absolute_difference_in_changes_between_members_as_percent_of_their_mean_size": 0.0}}}, {"quantity": "the reaction energy, in eV", "methods_and_checks": ["Plane-wave PAW DFT on slabs in the DFT code, with no zero-point terms. A learned potential proposed the structures, r²SCAN+rVV10 converged them, and any other method is a single point on those. This sort of step missed our check against measurements. Against 6 measured barriers to the desorption of H₂ from Si, Ge and diamond, and of HCl and HBr from Ge, with zero-point terms added and the lowest of our mechanisms for each, r²SCAN+rVV10 was off by 0.33 eV on average (15% of their mean size), and too high in 4. On the same structures the error was 0.34 eV (15%) in HSE06-D3(BJ), 0.43 eV (19%) in rev-vdW-DF2, 0.49 eV (21%) in RPBE. Of 8 differences over 0.3 eV between those cases, r²SCAN+rVV10 had the right sign in 8, and was off by 0.63 eV (39%) on average. Most of the references rest on desorption peaks with an assumed prefactor, and are uncertain by about 15%. The largest misses, on diamond, are each for one mechanism. RPBE has no dispersion term, so can put a state that dispersion binds, as it does a large adsorbed molecule, far too high. The methods' agreement is therefore also counted without it."], "members": [{"member": "H", "r²SCAN+rVV10": 2.21, "HSE06-D3(BJ)": 2.18, "rev-vdW-DF2": 1.96, "RPBE": 1.84}, {"member": "none", "r²SCAN+rVV10": 2.14, "HSE06-D3(BJ)": 2.1, "rev-vdW-DF2": 1.87, "RPBE": 1.74}], "agreement": {"margin": 0.03, "all methods but RPBE": {"on_each_member's_sign": {"agree": 2, "disagree": 0}, "on_each_pair's_order": {"agree": 1, "disagree": 0}}, "all methods": {"on_each_member's_sign": {"agree": 2, "disagree": 0}, "on_each_pair's_order": {"agree": 1, "disagree": 0}}, "HSE06-D3(BJ) against r²SCAN+rVV10": {"on_each_member's_sign": {"agree": 2, "disagree": 0}, "on_each_pair's_order": {"agree": 1, "disagree": 0}, "mean_difference": -0.035, "mean_absolute_difference_as_percent_of_the_mean_size": 1.6, "mean_absolute_difference_in_changes_between_members_as_percent_of_their_mean_size": 14.3}, "rev-vdW-DF2 against r²SCAN+rVV10": {"on_each_member's_sign": {"agree": 2, "disagree": 0}, "on_each_pair's_order": {"agree": 1, "disagree": 0}, "mean_difference": -0.26, "mean_absolute_difference_as_percent_of_the_mean_size": 12.0, "mean_absolute_difference_in_changes_between_members_as_percent_of_their_mean_size": 28.6}, "RPBE against r²SCAN+rVV10": {"on_each_member's_sign": {"agree": 2, "disagree": 0}, "on_each_pair's_order": {"agree": 1, "disagree": 0}, "mean_difference": -0.385, "mean_absolute_difference_as_percent_of_the_mean_size": 17.7, "mean_absolute_difference_in_changes_between_members_as_percent_of_their_mean_size": 42.9}}}]}